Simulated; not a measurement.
{"formula": "La3PuO6", "space_group": "R-3", "property": "magnetic ground state among collinear orders", "method": {"name": "r²SCAN+U (U = 1 eV on Pu)", "program": "dft", "known_error": "Our tests don't give its error for the magnetic order of a compound of Np or Pu, and it can choose the wrong order, or give one to a crystal that really has none."}, "notes": ["The moments are spins alone, and a site's is that within a sphere whose radius is about 0.4 of its atom's shortest bond.", "A label such as Pu1 counts that element's sites, in the structure's order.", "The values with spin–orbit coupling rest on a further run, with no atom moved and the spins started along c. All the others leave it out. A small change in an actinide's spin doesn't show that the coupling matters little.", "The moments on plutonium are the spins alone, without the orbital moment, which opposes the spin and is usually as large or larger. The real moments on plutonium, and their order, may be quite different, or they may vanish. With five 5f electrons plutonium's real moment is about 1 μB at most, and with six it is zero, so a larger spin here doesn't mean a larger real moment.", "With spin–orbit coupling a gap in r²SCAN+U is usually too narrow, so it needn't be nearer the real one than the gap without."], "caution": "Some of these results are doubtful; see the notes after them.", "structure": {"cell": {"a": 10.217, "c": 12.01}, "sites": [["La", "18f", 0.0372, 0.2654, 0.2111], ["Pu", "3a", 0, 0, 0], ["Pu", "3b", 0, 0, 0.5], ["O", "18f", 0.0275, 0.1849, 0.871], ["O", "18f", 0.0291, 0.2182, 0.4058]], "relaxed_in": "r²SCAN+U (U = 1 eV on Pu)", "starting_structure": "a calculated one from the Alexandria database"}, "values": {"magnetic_order": "ferromagnetic", "kind_of_order_is_decided_in_this_method": false, "net_moment_μB_per_formula_unit": 5.0, "magnetisation_T": 0.32, "site_moments_μB": {"Pu1": 4.36, "Pu2": 4.41}, "with_spin_orbit": {"sizes_of_spin_moments_μB": {"Pu": 4.23}, "net_spin_moment_μB_per_formula_unit": 4.86}, "without_it_on_the_same_k_points": {"sizes_of_spin_moments_μB": {"Pu": 4.39}, "net_spin_moment_μB_per_formula_unit": 5.0}, "list_of_orders": [{"order": "parallel spins", "energy_meV_per_magnetic_atom": 0}, {"order": "spins opposed in none of the Pu1–Pu2 pairs at 6.01 Å, 2/3 at 6.23 Å and 2/3 of the Pu1–Pu1 pairs at 7.13 Å", "energy_meV_per_magnetic_atom": 0.4}, {"order": "spins opposed in half of the Pu1–Pu2 pairs at 6.01 Å, half at 6.23 Å and 1/3 of the Pu1–Pu1 pairs at 7.13 Å", "energy_meV_per_magnetic_atom": 0.8}, {"order": "spins opposed in all of the Pu1–Pu2 pairs at 6.01 Å, 1/3 at 6.23 Å and 2/3 of the Pu1–Pu1 pairs at 7.13 Å", "energy_meV_per_magnetic_atom": 1.3}]}, "ground_state": {"method": "r²SCAN+U", "program": "dft", "energy_above_hull_meV_per_atom": 16}, "notes_on_the_results": {"notes": ["By their coarse meshes of k-points, the list's energies can be several meV off.", "The magnetic order is undecided, since the lowest states are too close to rank with confidence. One of them has opposed spins and no net moment, and the values are for another.", "This is the lowest state found from seven collinear starts. The list's distances and energies, per Pu, are from rougher runs with fewer k-points, on the structure relaxed from parallel spins. With the full k-points, and relaxed only where that promised a gain, the best other state lies 0.4 meV per Pu higher. The gap depends on the order: in r²SCAN+U and on the same k-points, another state, with opposed spins and no net moment, has a gap that is 0.07 eV wider. The list leaves out further states, from +0.9 up.", "The electrons with a U may settle in several states, and this is the lowest that a search found in this cell. The orbitals with a U have less symmetry than the starting structure, and the atoms were free to follow. A run that starts from free atoms' orbitals, with high parallel spins, ends instead in a metal. That lies 24 meV per atom above the lowest state that a search of the orbitals finds, with both on a starting guess that a learned potential had relaxed and DFT hadn't."]}}